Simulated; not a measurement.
{"formula": "CeCuGeH", "space_group": "P-3m1", "property": "orbital make-up of the electronic states", "method": {"name": "r²SCAN, with Löwdin's projections of the states", "program": "our DFT code", "known_error": "In our tests on 61 crystals, our DFT code and VASP agreed within 0.05 eV on a centre and 1 point on a share nine times in ten, but another choice of orbitals often changes a share by 10 to 60% of itself, and typically moves a centre by 0.1 eV, or by 0.3 for an early metal's d and 0.7 for a metal's p."}, "notes": ["Our DFT code projects the states on free atoms' orbitals, made orthogonal by Löwdin's method, and our own script averages over energy, so counts and shares are approximate.", "A shell's centre is the mean energy of the middle 80% of its filled states, over all its element's atoms, and its marks are the means around their 10% and 90% points. Its count includes its share of the bonds, so a formally empty shell has one too.", "Energies are from the Fermi level, and states are counted down to −12 eV, or −17 for Ce 5d, Ge 4s and Ge 4p. A shell may have gaps between its marks, so its centre is a mean and needn't be a level. Weight in a distant band can pull a mark far out, and the centre too.", "Densities of states are of both spins, and are converged to about 5%, except beside narrow peaks and in dips. Those at the Fermi level are averaged over about 0.1 eV, so beside a steep edge they take in its tail.", "The rest of the states lies in shells that aren't named, such as most elements' outer s, or in no orbital, as between the atoms. Most metals' empty p shells aren't projected on, so their neighbours' counts and shares take in part of that weight.", "The d shell of Ce is wide enough to take in part of the neighbours' states, so its weight in the filled states and at the Fermi level can be too high.", "These states are calculated without spin–orbit coupling, which would split Ce 4f.", "The remaining notes are on the crystal's structure and ground state.", "r²SCAN leaves the 4f electron of trivalent Ce at the Fermi level, which can make an insulator a metal. A partly filled 4f shell has several states in r²SCAN, and a calculation can end in one that is up to 0.1 eV per atom above the lowest.", "r²SCAN can give a metal moments that are too large, or that the real one lacks, and can choose the wrong order."], "caution": "The crystal's structure or ground state is in some doubt; see the notes after the results.", "values": {"filled_shells": {"Ce 5d": {"electrons_per_atom": 2.3, "centre_eV": -2.62, "lower_mark_eV": -7.4, "upper_mark_eV": -0.4}, "Ce 4f": {"electrons_per_atom": 1.1, "centre_eV": -0.48, "lower_mark_eV": -2.2, "upper_mark_eV": -0.1}, "Cu 3d": {"electrons_per_atom": 9.6, "centre_eV": -3.23, "lower_mark_eV": -4.2, "upper_mark_eV": -2.0}, "Ge 4s": {"electrons_per_atom": 1.4, "centre_eV": -8.34, "lower_mark_eV": -9.1, "upper_mark_eV": -4.4}, "Ge 4p": {"electrons_per_atom": 3.1, "centre_eV": -2.07, "lower_mark_eV": -4.5, "upper_mark_eV": -0.5}, "H 1s": {"electrons_per_atom": 1.1, "centre_eV": -4.86, "lower_mark_eV": -6.5, "upper_mark_eV": -1.5}}, "states_at_the_fermi_level_per_eV_per_atom": 0.64, "mean_states_per_eV_per_atom_in_ranges_from_the_fermi_level": {"−1.5 to 0 eV": 0.69, "−0.3 to 0 eV": 0.76, "0 to 0.3 eV": 0.58, "0 to 1.5 eV": 2.11}, "shares_at_the_fermi_level_percent": {"Ce 4f": 69, "Ce 5d": 13, "Ge 4p": 11, "Cu 3d": 4, "H 1s": 1, "the rest": 2}, "states_at_the_fermi_level_per_eV_per_atom_of_its_element": {"Ce 5d": 0.34, "Ce 4f": 1.77, "Cu 3d": 0.097, "Ge 4s": 0.007, "Ge 4p": 0.28, "H 1s": 0.027}}, "structure": {"cell": {"a": 4.165, "c": 8.396}, "sites": [["Ce", "1a", 0, 0, 0], ["Ce", "1b", 0, 0, 0.5], ["Cu", "2d", "1/3", "2/3", 0.2387], ["Ge", "2d", "1/3", "2/3", 0.7235], ["H", "2d", "1/3", "2/3", 0.041]], "relaxed_in": "r²SCAN", "starting_structure": "a calculated one from the Materials Project"}, "ground_state": {"method": "r²SCAN", "program": "our DFT code", "energy_above_hull_meV_per_atom": 6, "magnetic_order": "antiferromagnetic"}, "notes_on_the_results": {"notes": ["Within 1.5 eV of the Fermi level the density of states, per eV and atom and averaged over about 0.1 eV, is highest (4.98) at +1.15 eV. It stays above half of that from +0.93 to +1.38 eV. Within 1.5 eV of the Fermi level it is lowest (0.47) at +0.25 eV.", "The remaining notes are on the crystal's structure and ground state.", "The crystal lies 6 meV per atom above another structure of this formula, one from Alexandria in space group P3m1.", "In its magnetic order, a distortion shifts atoms by up to 0.01 Å, which is averaged out in the structure that is given."]}, "run_times": {"this_property": ["Our DFT code, r²SCAN single point with density of states, with its SCF unconverged (32 atoms, 5×5×5 k-mesh, 576-point k-mesh for the density of states, spin-polarised): 5.1 min on 16 vCPUs (Intel Xeon).", "Our DFT code, r²SCAN single point with density of states (32 atoms, 5×5×5 k-mesh, 576-point k-mesh for the density of states, spin-polarised): 12 min on 32 vCPUs (Intel Xeon).", "Together these used 7.6 vCPU-hours."]}}